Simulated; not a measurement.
{"formula": "ZrCr2", "space_group": "Cmcm", "property": "relaxed structure and formation energy", "method": {"name": "r²SCAN", "program": "dft", "known_error": "On magnetic metals in our tests, it missed measured formation enthalpies by 0.08 eV per atom and volumes by 2% on average. Its competing phases and elements may have used one too. Put on one zero, their energies agreed within 0.13 meV per atom in nine of ten, but about one magnetic run in fifty ended in another state."}, "notes": ["A learned potential took the relaxation's first steps, and DFT finished it. No distortion of lower symmetry was looked for, except any that an order of spins or orbitals brings, so the crystal may be unstable against one.", "The hull is built from a list of measured and predicted phases of these elements, in the same method. Most of those were relaxed by a learned potential and then loosely by DFT, which in a few left the potential's cell as it was.", "In our tests the cohesive energies of 22 transition metals missed by 0.4 eV per atom on average, and a compound carries its elements' errors in proportion.", "The states at the Fermi level are averaged over about 0.1 eV.", "A label such as Cr1 counts that element's sites, in the structure's order.", "The formation energy is relative to ω-Zr (lower in r²SCAN than its usual form) and antiferromagnetic bcc Cr.", "A real form can lie above another if it is made at high pressure or temperature. DFT can also misrank two forms, as r²SCAN puts rutile above anatase, and hcp Co above bcc.", "r²SCAN puts the magnetic metals Cr, Fe and Co too low in energy beside many of their compounds, so one that has been made can seem unstable, most of all where that element is among its competing phases. In our tests, the formation energies of CoSb, Co₂P, Zr₂Co, HfCo₂, FeGe, FeSi and Cr₃Si lay about 0.1 to 0.2 eV per atom above measured ones, but those of Pt's alloys with Cr or Fe (CrPt₃, FePt, FePt₃ and Fe₃Pt) lay about as far below.", "r²SCAN can give a metal moments that are too large, or that the real one lacks, and can choose the wrong order.", "r²SCAN's large moments on Cr made several metals' volumes over 5% too large in our tests."], "caution": "Some of these results are doubtful; see the notes after them.", "structure": {"cell": {"a": 5.4, "b": 8.618, "c": 8.578}, "sites": [["Zr", "8f", 0, 0.3322, 0.0627], ["Cr", "4a", 0, 0, 0], ["Cr", "4c", 0, 0.8193, 0.25], ["Cr", "8g", 0.2493, 0.077, 0.25]], "relaxed_in": "r²SCAN", "before_relaxation": {"source": "a measured one from the Crystallography Open Database", "space_group": "P6_3/mmc", "cell": {"a": 5.102, "c": 8.273}, "sites": [["Zr", "4f", "1/3", "2/3", 0.057], ["Cr", "2a", 0, 0, 0], ["Cr", "6h", 0.829, 0.658, 0.25]]}}, "values": {"formation_energy_eV_per_atom": 0.135, "energy_above_hull_meV_per_atom": 135, "cohesive_energy_eV_per_atom": 4.09, "band_gap_eV": 0.0, "states_at_fermi_level_per_eV_per_atom": 0.72, "unenhanced_sommerfeld_coefficient_mJ_per_K2_per_mol_of_atoms": 1.7, "density_g_per_cm3": 6.5, "volume_Å3_per_atom": 16.63, "magnetic_order": "ferrimagnetic", "kind_of_order_is_decided_in_this_method": true, "net_moment_μB_per_formula_unit": 0.14, "dimensions_of_bonding": 3, "is_polar": false, "nearest_neighbours_Å": {"Cr–Cr": 2.49, "Zr–Cr": 2.91}, "neighbours": {"Zr": "12 Cr at 2.91 to 3.14 Å and 4 Zr (1 at 3.09, 1 at 3.21 and 2 at 3.23 Å)", "Cr1": "6 Cr (4 at 2.62 and 2 at 2.65 Å) and 6 Zr (2 at 2.91 and 4 at 3.11 Å) [icosahedron]", "Cr2": "6 Cr (2 at 2.49, 2 at 2.60 and 2 at 2.65 Å) and 6 Zr (2 at 2.98 and 4 at 3.14 Å) [icosahedron]", "Cr3": "6 Cr at 2.49 to 2.71 Å and 6 Zr (2 at 2.98, 2 at 3.04 and 2 at 3.10 Å) [icosahedron]"}, "lowest_mixture_of_other_formulas": [{"formula": "Cr", "share_of_atoms": 0.667}, {"formula": "Zr", "share_of_atoms": 0.333}], "energy_above_that_mixture_meV_per_atom": 135}, "measured": ["Measured at an unlisted temperature, in space group P6_3/mmc: a = 5.102 Å and c = 8.273 Å (Izvestiya Akademii Nauk SSSR, Metally, page 207, 1984; COD 1525357). The relaxed volume is 7.0% larger. The relaxed crystal is less symmetric than the measured one: its cell's shape differs by strains of up to 4.8%, and its atoms are displaced by up to 0.09 Å.", "Measured on Cr2Zr (phase not stated): density 6.8 g/cm³.", "Measured on ZrCr2 (Fd-3m): volume 15.65 Å³/atom (diffraction)."], "notes_on_the_results": {"notes": ["Its volume ends 7% larger than in the measured structure from which it began, which is beyond the usual error.", "The crystal's relaxation began in space group P6_3/mmc with 12 atoms in the primitive cell, and didn't keep that symmetry.", "Another structure of this formula, one from the Materials Project in space group I4_1/amd, lies 16 meV per atom below the crystal. That structure has a formation energy of 0.119 eV per atom and 16.7 Å³ per atom, and is listed with 6 atoms in its primitive cell. On its own mesh of k-points, that structure's gap is zero in r²SCAN.", "A non-collinear magnetic order, of which none was calculated, is likely to be lower."]}, "run_times": {"relaxation_and_ground_state": ["r²SCAN single point, 8 runs (12 atoms, spin-polarised): from 30 s (75 k-points) to 5.8 min (320 k-points, light settings) on 4 vCPUs (AMD EPYC), summing to 21 min.", "r²SCAN single point, 21 runs (spin-polarised, light settings): from 43 s to 4.6 min (both of those: 24 atoms, 160 k-points) on 16 vCPUs, summing to 55 min.", "r²SCAN relaxation, 9 runs: from 9 s (12 atoms, 245 k-points, 6 steps) to 2.0 min (24 atoms, 120 k-points, spin-polarised, 10 steps) on 16 vCPUs, summing to 6.6 min.", "r²SCAN single point, 6 runs (12 atoms): from 10 s (320 k-points, light settings) to 23 s (320 k-points, spin-polarised, light settings) on 4 vCPUs (AMD EPYC), summing to 1.7 min.", "r²SCAN single point, 11 runs (spin-polarised): from 12 s (12 atoms, 320 k-points, light settings) to 92 s (24 atoms, 300 k-points) on 16 vCPUs (AMD EPYC), summing to 6.8 min.", "r²SCAN single point with band energies (12 atoms, 600 k-points, bands at 208 k-points, spin-polarised): 34 s on 16 vCPUs (AMD EPYC).", "Together these used 20 vCPU-hours."]}}